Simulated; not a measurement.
{"formula": "BaCuSi2P3", "space_group": "P2_1/m", "property": "point defect", "of": {"defect": "Si vacancy"}, "method": {"name": "r²SCAN supercell at one k-point, searched from several starting structures in PBEsol, corrected for its size, and set against HSE06's band edges", "program": "VASP 6.6.1, with our DFT code for the band edges and the permittivity, and pydefect 0.10.1 for the correction", "known_error": "This sort of defect wasn't checked systematically, but donors' levels deeper than 0.1 eV were 0.4 eV from measured ones on average, and anion vacancies' 0.6 eV; formation energies were 0.5 eV off for Schottky and Frenkel pairs, nearly all in halides, and a like calculation of neutral oxygen vacancies was 0.8 eV off."}, "notes": ["Charges from +2 to −4 were calculated, in a supercell of 56 atoms whose images lie 9.5 Å apart. There, at one mean-value k-point, away from Γ, VASP relaxed 24 defect structures with PBEsol, and then, with r²SCAN, the best at each charge that the defect held. A relaxation stops, often at its first step in the second functional, once it is predicted to gain under 4 meV more in the first or 8 meV in the second, and that gain is counted. One that runs out of steps may have up to 50 meV left. The size correction (after Kumagai and Oba) uses a static permittivity of 13.0 to 17.2 by axis.", "Two or more of the vacancy's holes can bond the anions around it in many ways, and the search began from few of those. In our tests on cations' vacancies a wider one lowered some states by over 1 eV, and changed the stable charges of 25 of 38, mostly by adding a positive one low in the gap. So at the charges that hold that many holes the energy may be too high, and a stable charge or a level may be missing or wrong."], "caution": "Some of these results are doubtful; see the notes after them.", "structure": {"cell": {"a": 4.56, "b": 10.198, "c": 6.97, "beta": 109.24}, "sites": [["Ba", "2e", 0.2207, 0.25, 0.0088], ["Cu", "2e", 0.4138, 0.25, 0.5973], ["Si", "4f", 0.231, 0.559, 0.5274], ["P", "2e", 0.9147, 0.25, 0.3685], ["P", "4f", 0.3785, 0.5539, 0.2467]], "relaxed_in": "r²SCAN", "starting_structure": "a calculated one from the Open Quantum Materials Database"}, "values": {"host_band_gap_eV": 1.14, "stable_charges": [2, 0], "further_charges_may_be_stable": true, "transition_levels": [{"charges": "+2/0", "above_valence_band_eV": 0.3, "below_conduction_band_eV": 0.84}], "formation_energy_with_fermi_level_at_valence_band_top_eV": {"+2": 1.29, "+1": 1.74, "0": 1.89, "-1": 3.43, "-2": 4.51, "-3": 5.81}, "formation_energy_with_fermi_level_in_mid_gap_eV": 1.89, "growth_for_these_energies": {"favours_the_defect": "most", "chemical_potentials_from_elements_at_0_K_eV": {"Si": -0.01}, "in_equilibrium_with": ["the phases into which the crystal would decompose, in its place", "solid BaSiP₂ from Alexandria", "solid BaSi₂P₂ (structure by analogy)"]}, "capture_of_a_carrier": {"charge_before": 2, "captures": "electron", "zero_phonon_line_eV": 0.68, "relaxation_energy_eV": 0.25, "mean_phonon_energy_meV": 24, "huang_rhys_factor": 10.0, "classical_barrier_to_nonradiative_capture_eV": 0.2, "emission_peak_if_radiative_eV": 0.44, "emission_width_at_300_K_eV": 0.27}}, "ground_state": {"method": "r²SCAN", "program": "our DFT code", "energy_above_hull_meV_per_atom": 8, "magnetic_order": "none"}, "notes_on_the_results": {"notes": ["Aligned by the mean electrostatic potential, HSE06's valence-band top lies 0.28 eV below r²SCAN's, and its conduction-band bottom 0.07 eV above r²SCAN's, whose gap is 0.78 eV with the supercell's settings. Unless it is said below, a deep level stays put while those edges move, so its depth changes by that edge's shift.", "The level (+2/0) takes more than one electron at once (negative U), and there the charge +1 lies 0.15 eV higher. No negative state was found to be stable in the gap (though the crossing (0/−2) lies only 0.17 eV inside the conduction band).", "At a charge of 0, one P atom nearby moves 2.2 Å, into the empty site, and then has 2 P at 2.22 Å, 1 Si at 2.36 Å and 1 Cu at 2.37 Å. At a charge of +2, one P atom nearby moves 2.0 Å, into the empty site, and then has 2 P at 2.22 to 2.25 Å, 1 Cu at 2.35 Å and 1 Si at 2.39 Å.", "At a charge of −2 it or the atoms near it can rearrange, but the best such structure that was found misses being stable by 0.35 eV where it comes nearest: its 3 nearest P (at first 2.26 Å away) move by up to 0.3 Å outwards and 0.2 Å inwards, and its nearest Si (at first 2.35 Å away) moves about 0.5 Å inwards.", "These energies put the crystal 9 meV per atom above its competing phases of other formulas, which is within the functional's error, so it is taken as level with them, which narrows the chemical potentials' range or fixes them.", "At a charge of +2 the defect can capture an electron from the conduction-band bottom, which frees 0.68 eV. The atoms then move, by 3.6 amu^½ Å in mass-weighted distance, and give 0.25 eV to phonons, so the emission peaks at 0.44 eV. Of that relaxation, 0.04 eV is the correction for the cell's size, mostly for the ions' polarisation beyond it. The motion and its forces are only those within the cell. By the forces that set off that motion, the phonons' mean energy is 24 meV, and so the Huang–Rhys factor is 10. That makes the band 0.18 eV wide at half its height in the cold, and 0.27 eV at 300 K. The two states' parabolas cross 0.20 eV up, which is the classical barrier to capture without light. Any error in HSE06's gap passes into these energies. This capture is at the level (+2/+1), 0.45 eV above the valence-band top and 0.68 eV below the conduction-band bottom. That isn't among the levels above, since the state at a charge of +1 misses being stable by 0.15 eV where it comes nearest. In that state, with one unpaired electron and 47% of the atoms' spin on one Si and one Cu, one P atom nearby moves 2.1 Å, into the empty site, and then has 2 P at 2.22 to 2.25 Å, 1 Cu at 2.35 Å and 1 Si at 2.36 Å. Stiff modes rule the phonons' mean energy, so the Huang–Rhys factor is a lower bound. In our tests in GaN, this method's emission peaks were 0.15 to 0.9 eV too low.", "With the Fermi level at the valence-band top, the formation energy is 7.59 eV at a charge of −4. By these runs that charge is never stable, and in a larger cell the defect may not keep it.", "At a charge of −1, where it isn't stable, the last carriers may be the band's own, which only so small a cell holds near the defect. The size correction reaches 1.5 eV, so the energy at a charge of −3 is less sure. At a charge of 0 and +2 it has in effect become P on Si's site beside a vacancy of P. No barrier to that change was calculated, so a plain vacancy may persist, with other levels. Only the nearest neighbours are listed, so longer bonds may be left out.", "The remaining notes are on the crystal's structure and ground state.", "At its size, the gap in r²SCAN is typically 20 to 40% too narrow, by our tests, and can be under half the real one."]}, "run_times": {"this_property": ["Our DFT code, r²SCAN single point (14 atoms, 40 k-points): 11 s on 4 vCPUs (AMD EPYC).", "Our DFT code, HSE06 single point with band energies (14 atoms, 48 k-points, bands at 2 k-points): 2.7 min on 16 vCPUs (AMD EPYC).", "Our DFT code, r²SCAN single point with band energies (14 atoms, 81 k-points, bands at 4 k-points): 10 s on 4 vCPUs (AMD EPYC).", "Our DFT code, r²SCAN DFPT Γ-point phonons, permittivity and Born charges with their ground state (14 atoms, 90 k-points, further k-points of its own for the field's response): 2.5 min on 16 vCPUs (AMD EPYC).", "pydefect, finite-size charge corrections, 27 runs: 2 to 3 s each on 4 vCPUs, summing to 59 s.", "Its runs, timed or not, include those on the perfect crystal, and any on an element, but not those behind its hull of competing phases."]}}